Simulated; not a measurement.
{"formula": "KMgVCl6", "space_group": "C2/c", "property": "effective masses", "method": {"name": "r²SCAN+U+rVV10 without spin–orbit coupling or phonons, as the bare bands' conductivity masses, averaged over each edge's carriers at 300 K", "program": "The DFT code and BoltzTraP2 26.3.1"}, "notes": ["A carrier's mass is the harmonic mean over directions.", "The distance to the next band is the least at one k-point, among the states within 0.1 eV of the edge.", "A density-of-states mass is that of one band with both spins which would hold as many carriers.", "The moments are held in their order, which a real crystal may have lost at 300 K. Another order, even of nearly the same energy, can halve or double a heavy mass.", "Values are capped at 50 mₑ. A heavier mass is only rough, and the interpolation's noise can make it far too light.", "These masses can depend strongly on the U, and with the same U two codes differed by a quarter in one of our tests. Real carriers in such a crystal may hop as small polarons, which are left out.", "Coordinates of k are in the reciprocal axes of the conventional cell.", "The remaining notes are on the crystal's structure and ground state.", "The crystal's structure is within 0.1 Å of space group P-31c.", "In our tests on five chlorides and bromides, the gap in r²SCAN with a U was up to 1.5 eV too narrow.", "r²SCAN+U+rVV10 can choose the wrong magnetic order, or give one to a crystal that really has none.", "With a U, an order of the d orbitals can distort a crystal far more than it really does."], "caution": "Some of these results are doubtful; see the notes after them.", "values": {"electron_mass_mₑ": 12, "electron_masses_by_direction_mₑ": {"along a": 6.7, "along b": 9.8, "along c": "over 50"}, "electron_density_of_states_mass_mₑ": 6.4, "effective_density_of_conduction_states_at_300_K_per_cm3": 4e+20, "conduction_bottom_at": "zone-boundary point k = (0, 1, 0)", "distance_to_the_next_conduction_band_of_its_spin_eV": 0.0, "distance_to_the_conduction_bottom_of_the_other_spin_eV": 1.21, "hole_mass_mₑ": 13, "hole_masses_by_direction_mₑ": {"along b": 6.9, "at 5° from [101]": 18, "at 20° from a": 26}, "hole_density_of_states_mass_mₑ": 11, "effective_density_of_valence_states_at_300_K_per_cm3": 8.9e+20, "valence_top_at": "zone-boundary point k = (0.5, 0.5, −0.5)", "distance_to_the_next_valence_band_of_its_spin_eV": 0.0, "distance_to_the_valence_top_of_the_other_spin_eV": 1.0}, "structure": {"cell": {"a": 6.341, "b": 10.983, "c": 13.501, "beta": 90.38}, "sites": [["K", "4a", 0, 0, 0], ["Mg", "4e", 0, 0.3336, 0.25], ["V", "4e", 0, 0.6677, 0.25], ["Cl", "8f", 0.1254, 0.4945, 0.8542], ["Cl", "8f", 0.1766, 0.1881, 0.853], ["Cl", "8f", 0.1921, 0.1811, 0.3523]], "relaxed_in": "r²SCAN+U+rVV10 (U = 1 eV on V)", "starting_structure": "a calculated one from the Alexandria database"}, "ground_state": {"method": "r²SCAN+U+rVV10", "program": "dft", "energy_above_hull_meV_per_atom": 8, "magnetic_order": "ferromagnetic", "kind_of_order_is_decided_in_this_method": false}, "notes_on_the_results": {"notes": ["Electrons, whose edge lies at the zone-boundary point k = (0, 1, 0): 6.66 mₑ along a, 9.76 along b and 290 along c, with a harmonic mean of 11.7. Their density-of-states mass, that of one band with both spins which would hold as many carriers as all their valleys do, is 6.38 mₑ. At the edge's own wavevector, the next band of its spin lies 0.01 eV higher. Among the states within 0.1 eV of the edge, that vertical distance falls to zero. The other spin's edge lies about 1.21 eV higher.", "The gap of these bands, 1.55 eV, is well under HSE06's, 3.00, but HSE06 can overstate the gaps of such compounds, so either may be the nearer.", "The remaining notes are on the crystal's structure and ground state.", "The crystal's relaxation began in space group P-31c with 18 atoms in the primitive cell, and didn't keep that symmetry.", "The magnetic order is undecided, since the lowest states are too close to rank with confidence."], "on_the_method": {"known_error": "We have no test on magnets or on bands as narrow as its electrons' and holes', whose masses depend strongly on the functional and the U, and whose real carriers often hop as small polarons."}}, "run_times": {"this_property": ["r²SCAN+U+rVV10 single point with band energies, 6 runs (18 atoms, 108 k-points, spin-polarised): from 20 s (bands at 1 k-point) to 75 s (bands at 320 k-points) on 16 vCPUs, summing to 5.0 min.", "BoltzTraP2, band interpolation and Boltzmann transport (18 atoms, 6 bands, 428 irreducible k-points): 3 s on 4 vCPUs (AMD EPYC).", "Together these used 80 vCPU-minutes."]}}